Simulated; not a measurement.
{"formula": "Ag5AsO6", "space_group": "C2/m", "property": "optical response and colour of a metal", "method": {"name": "r²SCAN", "program": "dft", "known_error": "In our tests on 21 metals, its reflectance near 633 nm missed the measured one by 4 percentage points in the median, but by 19 to 28 in copper, TiN and AuAl₂, and in an earlier test by 38 in VN."}, "notes": ["The spectrum is that of independent particles, without local fields or spin–orbit coupling. The free electrons' damping isn't calculated, but taken as 0.1 eV. The transitions between bands are smeared by 0.1 eV, and their lifetimes, which would smooth peaks and dips, are left out.", "A reflectance is a flat surface's at normal incidence, and the colour is that of its mirror reflection in daylight. They and ε are means over polarisations. The film is free-standing and has that mean ε, and the sunlight is AM1.5G. The sphere is far smaller than the wavelength, and a value for a range is a mean over photon energy.", "r²SCAN puts the filled d bands of Ag too high, so any transitions from them begin too low, in a true metal by some tenths of an eV.", "The lowest plasmon is taken as the first energy at which ε₁ rises through zero with an ε₂ under 2, or under 5 if that zero is sharp."], "caution": "The crystal's structure or ground state is in some doubt; see the notes after the results.", "structure": {"cell": {"a": 5.864, "b": 9.825, "c": 5.809, "beta": 114.82}, "sites": [["Ag", "2a", 0, 0, 0], ["Ag", "4g", 0, 0.3431, 0], ["Ag", "4h", 0, 0.1762, 0.5], ["As", "2d", 0, 0.5, 0.5], ["O", "4i", 0.2737, 0, 0.6451], ["O", "8j", 0.1892, 0.3666, 0.7286]], "relaxed_in": "r²SCAN", "starting_structure": "a calculated one from the Alexandria database"}, "values": {"unscreened_plasma_energy_of_free_electrons_eV": 1.41, "least_unscreened_plasma_energy_over_polarisations_eV": 1.25, "polarisation_of_plasmon_and_onset": "in the direction in which the crystal conducts best", "lowest_plasmon_eV": null, "interband_onset_eV": null, "reflectance_percent": {"450 nm": 16, "550 nm": 16, "633 nm": 18, "650 nm": 20}, "permittivity_at_633_nm": {"ε1": 1.7, "ε2": 2.7}, "interband_ε2": {"0.5 eV": 39, "0.75 eV": 20, "1 eV": 9.6, "1.25 eV": 5.9, "1.5 eV": 4.1, "2 eV": 2.7, "3 eV": 2.6, "5 eV": 2.8}, "colour_CIELAB": {"L*": 47, "a*": 3, "b*": 1, "C*": 4}, "sunlight_absorbed_by_an_opaque_piece_percent": 68, "daylight_through_a_10_nm_film_percent": 75, "width_of_hyperbolic_range_eV": 0.3, "absorption_of_a_small_sphere_in_water_um2_per_um3": {"400 to 700 nm": 17, "700 to 1350 nm": 17}, "mean_interband_ε2_from_800_to_2500_nm": 14}, "ground_state": {"method": "r²SCAN", "program": "dft", "energy_above_hull_meV_per_atom": 72, "magnetic_order": "none"}, "notes_on_the_results": {"notes": ["The free electrons' plasma energy is 1.41 eV (1.7 at 53° from a, 1.3 along b and 1.2 at 28° from c). The plasmon is given for light polarised in the direction in which the crystal conducts best. That polarisation's ε₁ first rises through zero at 0.18 eV, but with an ε₂ of 98 that is too damped to count as a plasmon. That polarisation has no plasmon up to 24 eV.", "For light polarised in the direction in which the crystal conducts best, the ε₂ of the transitions between bands is already over 1 at 0.3 eV, the lowest energy that is looked at, so no onset is given.", "At 633 nm, depending on the polarisation, the reflectance runs from 15 to 22%, a contrast of 6 points by the unrounded values.", "Between 0.5 and 5 eV, a small sphere of it in water absorbs with its most prominent peak at 1.63 eV, where its cross-section for each volume is 28 μm² per μm³ and ε is −2.0 + 3.6i for the polarisation that absorbs most. The sphere's plasmon needs ε₁ near −3.5 and a small ε₂.", "From 1.11 eV to 1.41 eV the crystal is hyperbolic: ε₁ is negative for one polarisation and positive for another, and in both larger in size than ε₂. The loss matters least at 1.24 eV, where ε is −7.8 + 6.6i at 49° from a and 3.6 + 2.7i at 25° from c. Its lower end is set by the positive ε₁, and just beyond it ε is 3.0 + 3.1i at 26° from c. Its upper end is set by the negative ε₁, and just beyond it ε is −4.3 + 4.4i at 50° from a.", "The remaining notes are on the crystal's structure and ground state.", "By the formula's charges, there are holes on its Ag or its anions, which r²SCAN may spread too far. So the real crystal may have moments or a gap, as most other salts with such holes do in our calculations."]}, "run_times": {"this_property": ["r²SCAN single point with independent-particle optics (12 atoms, 448 k-points, 123 bands, k·p interpolation between the k-points): 67 s on 16 vCPUs (Intel Xeon)."]}}